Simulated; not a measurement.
{"formula": "Ba4Sb2O9", "space_group": "P6_3/mmc", "property": "relaxed structure and formation energy", "method": {"name": "r²SCAN", "program": "dft", "known_error": "On oxides and halides in our tests, it missed measured formation enthalpies by 0.07 eV per atom and volumes by 1% on average. Its competing phases and elements may have used any of our builds. Put on one zero, their energies agreed within 0.13 meV per atom in nine of ten, but about one magnetic run in fifty ended in another state."}, "notes": ["A learned potential took the relaxation's first steps, and DFT finished it. No distortion of lower symmetry was looked for, except any that an order of spins or orbitals brings, so the crystal may be unstable against one.", "The values with spin–orbit coupling rest on a further run, with no atom moved. All the others leave it out.", "The hull is built from a list of measured and predicted phases of these elements, in the same method. Most of those were relaxed by a learned potential and then loosely by DFT, which in a few left the potential's cell as it was.", "A label such as Ba1 counts that element's sites, in the structure's order.", "The formation energy is relative to bcc Ba, rhombohedral Sb and O₂ molecules.", "A real form can lie above another if it is made at high pressure or temperature. DFT can also misrank two forms, as r²SCAN puts rutile above anatase, and hcp Co above bcc.", "The gap in r²SCAN is typically 20 to 30% too narrow, by our tests."], "structure": {"cell": {"a": 6.022, "c": 16.862}, "sites": [["Ba", "2a", 0, 0, 0], ["Ba", "2b", 0, 0, 0.25], ["Ba", "4f", "1/3", "2/3", 0.1288], ["Sb", "4f", "1/3", "2/3", 0.6633], ["O", "6h", 0.5199, 0.0398, 0.25], ["O", "12k", 0.1712, 0.3424, 0.6104]], "relaxed_in": "r²SCAN", "before_relaxation": {"source": "a calculated one from the Materials Project", "space_group": "P6_3/mmc", "cell": {"a": 6.045, "c": 16.925}, "sites": [["Ba", "2a", 0, 0, 0], ["Ba", "2b", 0, 0, 0.25], ["Ba", "4f", "1/3", "2/3", 0.1286], ["Sb", "4f", "1/3", "2/3", 0.6637], ["O", "6h", 0.5208, 0.0416, 0.25], ["O", "12k", 0.1716, 0.3432, 0.6107]]}}, "values": {"formation_energy_eV_per_atom": -2.469, "energy_above_hull_meV_per_atom": 16, "cohesive_energy_eV_per_atom": 5.06, "band_gap_eV": 3.74, "gap_is_direct": true, "least_direct_gap_eV": 3.74, "density_g_per_cm3": 5.87, "volume_Å3_per_atom": 17.65, "magnetic_order": "none", "formation_energy_with_spin_orbit_eV_per_atom": -2.464, "band_gap_with_spin_orbit_eV": 3.74, "least_direct_gap_with_spin_orbit_eV": 3.74, "dimensions_of_bonding": 3, "is_polar": false, "nearest_neighbours_Å": {"Sb–O": 1.91, "Ba–O": 2.58}, "neighbours": {"Ba1": "6 O at 2.58 Å", "Ba2": "12 O (6 at 2.95 and 6 at 3.02 Å) [BaO₁₂ anticuboctahedron]", "Ba3": "9 O (3 at 2.82 and 6 at 3.03 Å)", "Sb": "6 O (3 at 1.91 and 3 at 2.12 Å)", "O1": "2 Sb at 2.12 Å (87° apart) and 4 Ba (2 at 2.82 and 2 at 3.02 Å)", "O2": "1 Sb at 1.91 Å and 4 Ba (1 at 2.58, 1 at 2.95 and 2 at 3.03 Å)"}, "shortest_distances_of_other_pairs_Å": {"Sb–Sb": 2.92, "Ba–Sb": 3.53}, "lowest_mixture_of_other_formulas": [{"formula": "Ba5Sb2O10", "space_group": "Cmc2_1", "share_of_atoms": 0.85, "formation_energy_eV_per_atom": -2.533, "structure_is_by_analogy": true}, {"formula": "BaSb2O6", "space_group": "P-31m", "share_of_atoms": 0.15, "formation_energy_eV_per_atom": -2.075, "structure_is_from": "the Materials Project"}], "energy_above_that_mixture_meV_per_atom": -4}, "notes_on_the_results": {"notes": ["Through its 6 O, Ba1 shares faces with 2 Ba, edges with 6 Ba, and corners with 6 Sb. Through its 12 O, Ba2 shares faces with 8 Ba and 6 Sb, and corners with 6 Ba. Through its 9 O, Ba3 shares faces with 4 Ba and 3 Sb, edges with 3 Ba, and corners with 6 Ba and 3 Sb. Through its 6 O, Sb shares faces with 6 Ba and 1 Sb, and corners with 6 Ba.", "The crystal lies 16 meV per atom above another structure of this formula, one built by analogy with a form of Ba₄Ta₂O₉, in space group P6_3/m. That structure has a formation energy of −2.485 eV per atom and 17.7 Å³ per atom, and is listed with 30 atoms in its primitive cell. On its own mesh of k-points, that structure's gap is 3.9 eV in r²SCAN.", "The relaxed crystal is itself among the listed phases, one from the Materials Project, and the Materials Project or the COD lists a sample in its space group.", "No moments survive from a start with parallel spins.", "The band gap is direct, at Γ."]}, "run_times": {"relaxation_and_ground_state": ["The learned potential PET-MAD, first guess at the structure, which DFT may not use (30 atoms): 17 s on 4 vCPUs (AMD EPYC).", "r²SCAN single point, 3 runs (30 atoms): from 19 s (108 k-points) to 31 s (32 k-points, spin-polarised) on 4 vCPUs (Intel Xeon), summing to 69 s.", "r²SCAN relaxation (30 atoms, 32 k-points, 5 steps): 57 s on 4 vCPUs (Intel Xeon Platinum 8124M).", "r²SCAN single point with band energies, 2 runs (30 atoms, 32 k-points): 20 s (bands at 3 k-points) and 43 s (bands at 40 k-points) on 4 vCPUs (Intel Xeon 6975P-C).", "r²SCAN+SOC single point with band energies (30 atoms, 32 k-points, bands at 8 k-points): 3 s on one H100 GPU.", "Together these used 14 vCPU-minutes and 3 s of an H100."]}}